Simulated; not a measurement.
{"formula": "CaMn3V4O12", "space_group": "C2/m", "property": "electric field gradients and quadrupole couplings", "method": {"name": "r²SCAN+U (U = 1.7 eV on Mn and 1 eV on V)", "program": "dft", "known_error": "In our tests on 74 crystals, none a known magnet or with a U, 83 quadrupole couplings lay typically 10% from the measured ones, but small ones can be far off, and in four salts with nearly degenerate d orbitals Fe's Mössbauer splittings were mostly 1.6 to 3 times too large."}, "notes": ["The gradients are for atoms at rest. Vzz is the tensor's principal value of largest size. A coupling is the size of eQVzz/h, for the isotope's tabulated quadrupole moment Q (Stone, IAEA, INDC(NDS)-0833, 2021). A site's number counts its element's sites in the structure's order.", "The gradients are those of the magnetic state, whose order, uneven filling of the orbitals or slight distortion can give a site a gradient or an asymmetry that the structure's symmetry forbids. Where it makes a site's atoms differ, the largest is given. An NQR line leaves out the hyperfine field of that order, which would split it.", "The remaining notes are on the crystal's structure and ground state.", "r²SCAN+U can choose the wrong magnetic order, or give one to a crystal that really has none.", "With a U, an order of the d orbitals can distort a crystal far more than it really does."], "caution": "Some of these results are doubtful; see the notes after them.", "values": {"sites": {"Ca": {"Vzz_1e21_V_per_m2": -0.54, "asymmetry": 0.58, "isotope": "43Ca", "quadrupole_coupling_size_MHz": 0.533, "highest_NQR_line_MHz": 0.11}, "Mn1": {"Vzz_1e21_V_per_m2": 10.3, "asymmetry": 0.23, "isotope": "55Mn", "quadrupole_coupling_size_MHz": 81.9, "highest_NQR_line_MHz": 24.3}, "Mn2": {"Vzz_1e21_V_per_m2": 10.8, "asymmetry": 0.25, "isotope": "55Mn", "quadrupole_coupling_size_MHz": 86.4, "highest_NQR_line_MHz": 25.6}, "Mn3": {"Vzz_1e21_V_per_m2": 10.6, "asymmetry": 0.19, "isotope": "55Mn", "quadrupole_coupling_size_MHz": 84.3, "highest_NQR_line_MHz": 25.1}, "V1": {"Vzz_1e21_V_per_m2": 3.8, "asymmetry": 0.58, "Vzz_axis": "at 36° to its shortest bond (to O)", "isotope": "51V", "quadrupole_coupling_size_MHz": 4.78, "highest_NQR_line_MHz": 0.989}, "V2": {"Vzz_1e21_V_per_m2": -5.15, "asymmetry": 0.94, "Vzz_axis": "at 68° to its shortest bond (to O)", "isotope": "51V", "quadrupole_coupling_size_MHz": 6.48, "highest_NQR_line_MHz": 1.26}, "O1": {"Vzz_1e21_V_per_m2": -3.62, "asymmetry": 0.06, "isotope": "17O", "quadrupole_coupling_size_MHz": 2.24, "highest_NQR_line_MHz": 0.672}, "O2": {"Vzz_1e21_V_per_m2": -3.69, "asymmetry": 0.41, "isotope": "17O", "quadrupole_coupling_size_MHz": 2.29, "highest_NQR_line_MHz": 0.666}, "O3": {"Vzz_1e21_V_per_m2": -3.55, "asymmetry": 0.3, "isotope": "17O", "quadrupole_coupling_size_MHz": 2.2, "highest_NQR_line_MHz": 0.648}, "O4": {"Vzz_1e21_V_per_m2": -2.4, "asymmetry": 0.47, "isotope": "17O", "quadrupole_coupling_size_MHz": 1.49, "highest_NQR_line_MHz": 0.429}}}, "structure": {"cell": {"a": 10.417, "b": 7.455, "c": 7.36, "beta": 134.71}, "sites": [["Ca", "2a", 0, 0, 0], ["Mn", "2b", 0, 0.5, 0], ["Mn", "2c", 0, 0, 0.5], ["Mn", "2d", 0, 0.5, 0.5], ["V", "4e", 0.25, 0.25, 0], ["V", "4f", 0.25, 0.25, 0.5], ["O", "4i", 0.3083, 0, 0.129], ["O", "4i", 0.3106, 0, 0.4937], ["O", "8j", 0.0026, 0.1786, 0.3067], ["O", "8j", 0.1824, 0.3032, 0.1745]], "relaxed_in": "r²SCAN+U (U = 1.7 eV on Mn and 1 eV on V)", "starting_structure": "a calculated one from the Materials Project"}, "ground_state": {"method": "r²SCAN+U", "program": "dft", "energy_above_hull_meV_per_atom": 25, "magnetic_order": "ferromagnetic", "kind_of_order_is_decided_in_this_method": false}, "notes_on_the_results": {"notes": ["By Löwdin's projections, V1's d orbitals hold 3.23 electrons, and dxy + dx²−y² − (dxz + dyz)/2 − dz² is +0.36, with z along the axis of Vzz; V2's d orbitals hold 3.27 electrons, and dxy + dx²−y² − (dxz + dyz)/2 − dz² is −0.42, with z along the axis of Vzz. These counts move charge from anions to cations, so they compare only between sites with like neighbours, and to about 0.03 electron. A positive imbalance makes Vzz more positive, but uneven p orbitals, which aren't counted, often outweigh it.", "At Ca, Mn1, Mn2, Mn3, O1, O2, O3 and O4, a coarser mesh of k-points may change the gradient by up to a quarter, or by 0.04 × 10²¹ V/m² where it is small.", "Where the asymmetry is near 1, Vzz's sign and axis say little.", "The remaining notes are on the crystal's structure and ground state.", "The crystal's relaxation began in space group Im-3 with 20 atoms in the primitive cell, and didn't keep that symmetry.", "The electrons with a U may settle in several states, and this is the lowest that a search found in this cell.", "The crystal comes out as a metal with its U, which suits insulators: a U favours moments, and an order of charges or orbitals that would open a gap can be missed."]}, "run_times": {"this_property": ["r²SCAN+U single point with electric field gradients, 2 runs (20 atoms, spin-polarised): 67 s (500 k-points) and 2.1 min (864 k-points) on 16 vCPUs (AMD EPYC).", "r²SCAN+U single point (20 atoms, 480 k-points, spin-polarised): 83 s on 16 vCPUs (AMD EPYC).", "Together these used 74 vCPU-minutes."]}}